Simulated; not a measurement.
{"formula": "Zr4InBiN2", "space_group": "P-6m2", "property": "optical response and colour of a metal", "method": {"name": "r²SCAN", "program": "dft", "known_error": "In our tests on 21 metals, its reflectance near 633 nm missed the measured one by 4 percentage points in the median, but by 19 to 28 in copper, TiN and AuAl₂, and in an earlier test by 38 in VN."}, "notes": ["The spectrum is that of independent particles, without local fields or spin–orbit coupling. The free electrons' damping isn't calculated, but taken as 0.1 eV. The transitions between bands are smeared by 0.1 eV, and their lifetimes, which would smooth peaks and dips, are left out.", "A reflectance is a flat surface's at normal incidence, and the colour is that of its mirror reflection in daylight. They and ε are means over polarisations. The film is free-standing and has that mean ε, and the sunlight is AM1.5G. The sphere is far smaller than the wavelength, and a value for a range is a mean over photon energy.", "The lowest plasmon is taken as the first energy at which ε₁ rises through zero with an ε₂ under 2, or under 5 if that zero is sharp. The strongest peak of energy loss can lie far higher. Over 8 eV ε₁ often grazes zero, so the plasmon can be many eV wide, and another zero could have counted. Its energy hasn't been tested against measurement."], "values": {"unscreened_plasma_energy_of_free_electrons_eV": 4.39, "least_unscreened_plasma_energy_over_polarisations_eV": 2.25, "polarisation_of_plasmon_and_onset": "across c", "lowest_plasmon_eV": 14.25, "interband_onset_eV": null, "reflectance_percent": {"450 nm": 52, "550 nm": 58, "633 nm": 60, "650 nm": 58}, "permittivity_at_633_nm": {"ε1": -2.1, "ε2": 26}, "interband_ε2": {"0.5 eV": 64, "0.75 eV": 37, "1 eV": 30, "1.25 eV": 26, "1.5 eV": 24, "2 eV": 26, "3 eV": 13, "5 eV": 8.0}, "plasmonic_quality_−ε1/ε2_at_633_nm": 0.08, "colour_CIELAB": {"L*": 81, "a*": 1, "b*": 5, "C*": 6}, "sunlight_absorbed_by_an_opaque_piece_percent": 40, "daylight_through_a_10_nm_film_percent": 23, "width_of_hyperbolic_range_eV": 0.0, "absorption_of_a_small_sphere_in_water_um2_per_um3": {"400 to 700 nm": 16, "700 to 1350 nm": 5.1}, "mean_interband_ε2_from_800_to_2500_nm": 34}, "structure": {"cell": {"a": 3.377, "c": 14.453}, "sites": [["Zr", "2g", 0, 0, 0.3352], ["Zr", "2h", "1/3", "2/3", 0.1692], ["In", "1a", 0, 0, 0], ["Bi", "1d", "1/3", "2/3", 0.5], ["N", "2i", "2/3", "1/3", 0.2502]], "relaxed_in": "r²SCAN", "starting_structure": "a calculated one from the Open Quantum Materials Database"}, "ground_state": {"method": "r²SCAN", "program": "dft", "energy_above_hull_meV_per_atom": 106, "magnetic_order": "none"}, "notes_on_the_results": {"notes": ["The free electrons' plasma energy is 4.39 eV (5.1 across c and 2.2 along c). The plasmon is given for light polarised across c, where the crystal conducts best. That polarisation's ε₁ first rises through zero at 4.78 eV, but with an ε₂ of 6.2 that is too damped to count as a plasmon. The lowest zero that is sharp, or has little loss, is the plasmon at 14.25 eV.", "Up to 8 eV, the mean ε₂ of the transitions between bands has a local peak of 9.5 at 5.5 eV. For light polarised across c, the ε₂ of the transitions between bands is already over 1 at 0.3 eV, the lowest energy that is looked at, so no onset is given. A clear window, in which it stays under 1 just above the plasmon, is looked for only where the plasmon lies under 5 eV.", "At 633 nm, by axis, ε is −4.3 + 26i across c and 2.3 + 27i along c. Depending on the polarisation, it reflects 61% across c and 57% along c, a contrast of 4 points.", "Between 0.5 and 5 eV, a small sphere of it in water absorbs with its most prominent peak at 4.60 eV, where its cross-section for each volume is 59 μm² per μm³ and ε is −1.3 + 6.3i for the polarisation that absorbs most. The sphere's plasmon needs ε₁ near −3.5 and a small ε₂.", "From 0.85 eV to 2.02 eV, ε₁ is negative for one polarisation and positive for another, and that is the widest of several such stretches. But to count as hyperbolic it has to be larger in size than ε₂ in both, and no such range is 0.05 eV wide. Within that stretch it comes nearest at 1.00 eV, where ε is −18 + 33i across c and 9.6 + 29i along c."]}, "run_times": {"this_property": ["r²SCAN single point with independent-particle optics (8 atoms, 507 k-points, 108 bands, k·p interpolation between the k-points): 1.7 min on 4 vCPUs (Intel Xeon)."]}}